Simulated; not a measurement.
{"formula": "K2Ag2SnS4", "space_group": "P2/c", "property": "electric field gradients and quadrupole couplings", "method": {"name": "r²SCAN+rVV10", "program": "dft", "known_error": "In our tests on 74 crystals, 83 quadrupole couplings of various elements lay typically 10% from the measured ones, and within 25% four times in five, though small ones can be far off."}, "notes": ["The gradients are for atoms at rest. Vzz is the tensor's principal value of largest size. A coupling is the size of eQVzz/h, for the isotope's tabulated quadrupole moment Q (Stone, IAEA, INDC(NDS)-0833, 2021). A site's number counts its element's sites in the structure's order.", "Spin–orbit coupling is left out, which can move the gradients at and beside Sn. In our tests it moved some heavy elements' by next to nothing, and Bi's in Bi₂Se₃ by over half.", "The remaining notes are on the crystal's structure and ground state.", "r²SCAN+rVV10 puts Cu's and Ag's filled d levels too high, so such a compound's gap is typically 0.6 to 1.1 eV too narrow, and can close."], "caution": "Some of these results are doubtful; see the notes after them.", "values": {"sites": {"K1": {"Vzz_1e21_V_per_m2": -1.5, "asymmetry": 0.44, "Vzz_axis": "at 15° to its shortest bond (to S)", "isotope": "39K", "quadrupole_coupling_size_MHz": 2.19, "highest_NQR_line_MHz": 1.13}, "K2": {"Vzz_1e21_V_per_m2": 0.92, "asymmetry": 0.36, "Vzz_axis": "towards a neighbouring S", "isotope": "39K", "quadrupole_coupling_size_MHz": 1.34, "highest_NQR_line_MHz": 0.686}, "Ag": {"Vzz_1e21_V_per_m2": -11.0, "asymmetry": 0.82}, "Sn": {"Vzz_1e21_V_per_m2": -5.22, "asymmetry": 0.69}, "S1": {"Vzz_1e21_V_per_m2": 10.7, "asymmetry": 0.54, "isotope": "33S", "quadrupole_coupling_size_MHz": 17.9, "highest_NQR_line_MHz": 9.4}, "S2": {"Vzz_1e21_V_per_m2": 10.8, "asymmetry": 0.52, "isotope": "33S", "quadrupole_coupling_size_MHz": 18.2, "highest_NQR_line_MHz": 9.48}}}, "structure": {"cell": {"a": 7.304, "b": 5.682, "c": 11.642, "beta": 113.11}, "sites": [["K", "2a", 0, 0, 0], ["K", "2e", 0, 0.4718, 0.25], ["Ag", "4g", 0.5006, 0.2488, 0.0423], ["Sn", "2f", 0.5, 0.7494, 0.25], ["S", "4g", 0.2668, 0.037, 0.8104], ["S", "4g", 0.2677, 0.4674, 0.5756]], "relaxed_in": "r²SCAN+rVV10", "starting_structure": "a guess, made by putting other elements into another crystal's structure, and relaxing or resizing it with learned potentials"}, "ground_state": {"method": "r²SCAN+rVV10", "program": "dft", "energy_above_hull_meV_per_atom": 0, "magnetic_order": "none"}, "notes_on_the_results": {"notes": ["Where the asymmetry is near 1, Vzz's sign and axis say little."]}, "run_times": {"this_property": ["r²SCAN+rVV10 single point with electric field gradients (18 atoms, 96 k-points): 10 s on 16 vCPUs (AMD EPYC)."]}}